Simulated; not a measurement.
{"formula": "CsOsF6", "space_group": "R-3m", "property": "orbital make-up of the electronic states", "method": {"name": "r²SCAN, with Löwdin's projections of the states", "program": "our DFT code", "known_error": "In our tests on 61 crystals, our DFT code and VASP agreed within 0.05 eV on a centre and 1 point on a share nine times in ten, but another choice of orbitals often changes a share by 10 to 60% of itself, and typically moves a centre by 0.1 eV, or by 0.3 for an early metal's d and 0.7 for a metal's p."}, "notes": ["Our DFT code projects the states on free atoms' orbitals, made orthogonal by Löwdin's method, and our own script averages over energy, so counts and shares are approximate.", "A shell's centre is the mean energy of the middle 80% of its filled states, over all its element's atoms, and its marks are the means around their 10% and 90% points. Its count includes its share of the bonds, so a formally empty shell has one too.", "What a shell has below the lowest energy that is counted, as in the 2s bands of N, O and F, is left out, so its count can be short.", "Energies are from the valence-band top, and states are counted down to −12 eV, or −17 for Cs 5p. A shell may have gaps between its marks, so its centre is a mean and needn't be a level. Weight in a distant band can pull a mark far out, and the centre too.", "The shares of the highest filled and the lowest empty state are means over any states that are degenerate with them. Those within 0.3 eV can differ, since a flatter band nearby can outweigh that state.", "The rest of the states lies in shells that aren't named, such as most elements' outer s, or in no orbital, as between the atoms. Most metals' empty p shells aren't projected on, so their neighbours' counts and shares take in part of that weight.", "The empty d shell of Cs isn't projected on, so the other atoms' shares take in part of that weight.", "These states are calculated without spin–orbit coupling, which would split Cs 5p and Os 5d.", "The remaining notes are on the crystal's structure and ground state.", "With spin–orbit coupling a gap in r²SCAN is usually too narrow, so it needn't be nearer the real one than the gap without.", "The magnetic orders were compared without spin–orbit coupling, which is strong on Os, and can change which is lowest.", "r²SCAN can choose the wrong magnetic order, or give one to a crystal that really has none."], "caution": "The crystal's structure or ground state is in some doubt; see the notes after the results.", "values": {"filled_shells": {"Cs 5p": {"electrons_per_atom": 6.0, "centre_eV": -5.47, "lower_mark_eV": -6.3, "upper_mark_eV": -4.2}, "Os 5d": {"electrons_per_atom": 5.0, "centre_eV": -4.25, "lower_mark_eV": -6.8, "upper_mark_eV": 0.0}, "F 2p": {"electrons_per_atom": 5.5, "centre_eV": -3.83, "lower_mark_eV": -6.3, "upper_mark_eV": -2.3}}, "shares_within_0.3_eV_of_the_valence_band_top_percent": {"Os 5d": 53, "F 2p": 45, "the rest": 2}, "shares_within_0.3_eV_of_the_conduction_band_bottom_percent": {"Os 5d": 70, "F 2p": 28, "the rest": 2}, "shares_of_the_highest_filled_state_percent": {"Os 5d": 53, "F 2p": 45, "the rest": 2}, "shares_of_the_lowest_empty_state_percent": {"Os 5d": 70, "F 2p": 28, "the rest": 2}}, "structure": {"cell": {"a": 8.017, "c": 8.016}, "sites": [["Cs", "3a", 0, 0, 0], ["Os", "3b", 0, 0, 0.5], ["F", "18h", 0.11, 0.89, 0.6388]], "relaxed_in": "r²SCAN", "starting_structure": "a calculated one from the Alexandria database"}, "ground_state": {"method": "r²SCAN", "program": "our DFT code", "energy_above_hull_meV_per_atom": 0, "magnetic_order": "antiferromagnetic"}, "notes_on_the_results": {"notes": ["The highest energy at which Cs 5p holds most of the states is −5.18 eV, with no empty range between that and the next filled states.", "The remaining notes are on the crystal's structure and ground state.", "Without a U, the gap in r²SCAN of a compound with moments on an open d shell can be several times too narrow."]}, "run_times": {"this_property": ["Our DFT code, r²SCAN single point with density of states (16 atoms, 4×4×4 k-mesh, 9×9×9 k-mesh for the density of states, spin-polarised): 16 s on 16 vCPUs (AMD EPYC)."]}}